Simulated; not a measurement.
{"formula": "Ba3AlP3", "space_group": "Pnma", "property": "orbital make-up of the electronic states", "method": {"name": "r²SCAN+rVV10, with Löwdin's projections of the states", "program": "our DFT code", "known_error": "In our tests on 61 crystals, our DFT code and VASP agreed within 0.05 eV on a centre and 1 point on a share nine times in ten, but another choice of orbitals often changes a share by 10 to 60% of itself, and typically moves a centre by 0.1 eV, or by 0.3 for an early metal's d and 0.7 for a metal's p."}, "notes": ["Our DFT code projects the states on free atoms' orbitals, made orthogonal by Löwdin's method, and our own script averages over energy, so counts and shares are approximate.", "A shell's centre is the mean energy of the middle 80% of its filled states, over all its element's atoms, and its marks are the means around their 10% and 90% points. Its count includes its share of the bonds, so a formally empty shell has one too.", "Energies are from the valence-band top, and states are counted down to −17 eV. A shell may have gaps between its marks, so its centre is a mean and needn't be a level. Weight in a distant band can pull a mark far out, and the centre too.", "The shares of the highest filled and the lowest empty state are means over any states that are degenerate with them. Those within 0.3 eV can differ, since a flatter band nearby can outweigh that state.", "The rest of the states lies in shells that aren't named, such as most elements' outer s, or in no orbital, as between the atoms. Most metals' empty p shells aren't projected on, so their neighbours' counts and shares take in part of that weight.", "The empty d shell of Ba is projected on for the shares, and not for the counts.", "The d shell of Ba is wide enough to take in part of the neighbours' states, so its weight in the filled states can be too high.", "These states are calculated without spin–orbit coupling, which would split Ba 5p."], "caution": "The crystal's structure or ground state is in some doubt; see the notes after the results.", "values": {"filled_shells": {"Ba 5p": {"electrons_per_atom": 6.0, "centre_eV": -12.87, "lower_mark_eV": -13.4, "upper_mark_eV": -11.9}, "Al 3p": {"electrons_per_atom": 2.0, "centre_eV": null, "lower_mark_eV": null, "upper_mark_eV": -1.6}, "P 3p": {"electrons_per_atom": 4.6, "centre_eV": -1.28, "lower_mark_eV": -3.5, "upper_mark_eV": -0.3}}, "shares_within_0.3_eV_of_the_valence_band_top_percent": {"P 3p": 80, "Ba 5d": 14, "Al 3p": 1, "the rest": 5}, "shares_within_0.3_eV_of_the_conduction_band_bottom_percent": {"Ba 5d": 60, "Al 3p": 17, "P 3p": 8, "the rest": 14}, "shares_of_the_highest_filled_state_percent": {"P 3p": 85, "Ba 5d": 9, "Al 3p": 1, "the rest": 5}, "shares_of_the_lowest_empty_state_percent": {"Ba 5d": 63, "Al 3p": 17, "P 3p": 6, "the rest": 14}}, "structure": {"cell": {"a": 13.628, "b": 4.409, "c": 13.87}, "sites": [["Ba", "4c", 0.0864, 0.25, 0.1055], ["Ba", "4c", 0.2756, 0.25, 0.3038], ["Ba", "4c", 0.3692, 0.25, 0.9977], ["Al", "4c", 0.0582, 0.25, 0.7069], ["P", "4c", 0.0296, 0.25, 0.3411], ["P", "4c", 0.0813, 0.25, 0.8773], ["P", "4c", 0.2199, 0.25, 0.6318]], "relaxed_in": "r²SCAN+rVV10", "starting_structure": "a guess, made by putting other elements into a known structure and scaling its cell"}, "ground_state": {"method": "r²SCAN+rVV10", "program": "our DFT code", "energy_above_hull_meV_per_atom": 39, "magnetic_order": "none"}, "notes_on_the_results": {"notes": ["Part of Al 3p lies far down, among the s bands, which pull its lower mark down to −10.6 eV, and can pull its centre too, which comes out at −4.35 eV, so neither is given as a value.", "The highest energy at which Ba 5p holds most of the states is −12.35 eV, and the next band begins 2.30 eV above that.", "The remaining notes are on the crystal's structure and ground state.", "The crystal's relaxation moved far from the starting structure.", "The crystal lies 39 meV per atom above another structure of this formula, a measured one (COD 1540504) in space group Cmce.", "At its size, the gap in r²SCAN+rVV10 is typically 20 to 40% too narrow, by our tests, and can be under half the real one."]}, "run_times": {"this_property": ["Our DFT code, r²SCAN+rVV10 single point with density of states, 2 runs (28 atoms, 63 k-points, 208-point k-mesh for the density of states): 1.8 to 2.0 min each on 16 vCPUs (Intel Xeon).", "Of these, the runs added for the analysis of the shells (methods run: r²SCAN+rVV10) used 32 vCPU-minutes.", "Of these, the runs added for the analysis of the band edges (methods run: r²SCAN+rVV10) used 29 vCPU-minutes.", "A calculation may also rest on runs that weren't added for it."]}}